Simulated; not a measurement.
{"series": "on β-Si₃N₄(0001) with 6.0 NH₂ and 6.0 NH per nm²: first HfCl₄ binds at N–H and loses Cl as HCl; then NH₃ replaces the grafted group's Cl with NH₂, releasing HCl (three times); and in this step AlL₃ binds at the grafted group's N–H and loses L as HL", "what_changes": "the ligand L", "about": "These values are gathered from the members' own records, and the series may have further members that aren't given here. A pair of members is compared in the methods that have both. The methods disagree on it if two put it in opposite orders, each by more than any stated margin, and it's otherwise too close to tell if one is within that margin. Signs are counted likewise. A percentage is null where the mean size is within the margin. Agreement between methods doesn't show that they're right.", "quantities": [{"quantity": "the barrier from the lowest earlier minimum on the surface to the saddle, in eV", "methods_and_checks": ["Plane-wave PAW DFT on slabs in the DFT code, with no zero-point terms. A learned potential proposed the structures, r²SCAN+rVV10 converged them, and any other method is a single point on those. This sort of step missed our check against measurements. Against 4 measured apparent activation energies, of silanes with silica's OH and of water with Al–CH₃, with zero-point terms added, r²SCAN+rVV10 was off by 0.27 eV on average (31% of their mean size), and too low in 2. On the same structures the error was 0.26 eV (30%) in HSE06-D3(BJ), 0.28 eV (33%) in rev-vdW-DF2, 0.48 eV (56%) in RPBE. Of 5 differences over 0.3 eV between those cases, r²SCAN+rVV10 had the right sign in 3, and was off by 0.45 eV (55%) on average. One reference was measured in supercritical CO₂, and one is our slope through two measured rates. No barrier of a metal precursor, or on a nitride, was checked. As a rough test of energies, one molecule's ligand exchanges in r²SCAN+rVV10 released this share of a whole cycle's measured heat, which includes the film's condensation: 72% for Al₂O₃. RPBE has no dispersion term, so can put a state that dispersion binds, as it does a large adsorbed molecule, far too high. The methods' agreement is therefore also counted without it."], "members": [{"member": "Cl (monomer)", "note": "Its own record lists a doubt. It counts from a metastable form of the surface, which other members may not. In such a lowest product the bridging N usually keeps both its H atoms, and the graft can gain a further bond to the surface, which the value includes. Its saddle is very loose, or another motion's.", "r²SCAN+rVV10": 1.24, "HSE06-D3(BJ)": 1.27, "rev-vdW-DF2": 1.11, "RPBE": 0.91, "ωB97M-V": 1.28}, {"member": "Me (monomer)", "note": "Its own record lists a doubt. It counts from a metastable form of the surface, which other members may not. In such a lowest product the bridging N usually keeps both its H atoms, and the graft can gain a further bond to the surface, which the value includes.", "r²SCAN+rVV10": 1.29, "HSE06-D3(BJ)": 1.35, "rev-vdW-DF2": 1.26, "RPBE": 1.28, "ωB97M-V": 1.42}], "agreement": {"margin": 0.03, "all methods but RPBE": {"on_each_member's_sign": {"agree": 2, "disagree": 0}, "on_each_pair's_order": {"agree": 1, "disagree": 0}}, "all methods": {"on_each_member's_sign": {"agree": 2, "disagree": 0}, "on_each_pair's_order": {"agree": 1, "disagree": 0}}, "HSE06-D3(BJ) against r²SCAN+rVV10": {"on_each_member's_sign": {"agree": 2, "disagree": 0}, "on_each_pair's_order": {"agree": 1, "disagree": 0}, "mean_difference": 0.045, "mean_absolute_difference_as_percent_of_the_mean_size": 3.6, "mean_absolute_difference_in_changes_between_members_as_percent_of_their_mean_size": 60.0}, "rev-vdW-DF2 against r²SCAN+rVV10": {"on_each_member's_sign": {"agree": 2, "disagree": 0}, "on_each_pair's_order": {"agree": 1, "disagree": 0}, "mean_difference": -0.08, "mean_absolute_difference_as_percent_of_the_mean_size": 6.3, "mean_absolute_difference_in_changes_between_members_as_percent_of_their_mean_size": 200.0}, "ωB97M-V against r²SCAN+rVV10": {"on_each_member's_sign": {"agree": 2, "disagree": 0}, "on_each_pair's_order": {"agree": 1, "disagree": 0}, "mean_difference": 0.085, "mean_absolute_difference_as_percent_of_the_mean_size": 6.7, "mean_absolute_difference_in_changes_between_members_as_percent_of_their_mean_size": 180.0}, "RPBE against r²SCAN+rVV10": {"on_each_member's_sign": {"agree": 2, "disagree": 0}, "on_each_pair's_order": {"agree": 1, "disagree": 0}, "mean_difference": -0.17, "mean_absolute_difference_as_percent_of_the_mean_size": 13.4, "mean_absolute_difference_in_changes_between_members_as_percent_of_their_mean_size": 640.0}}}, {"quantity": "the largest rise on the whole way from the reactants to the products, any desorption included, in eV", "methods_and_checks": ["Plane-wave PAW DFT on slabs in the DFT code, with no zero-point terms. A learned potential proposed the structures, r²SCAN+rVV10 converged them, and any other method is a single point on those. This sort of step missed our check against measurements. Against 4 measured apparent activation energies, of silanes with silica's OH and of water with Al–CH₃, with zero-point terms added, r²SCAN+rVV10 was off by 0.27 eV on average (31% of their mean size), and too low in 2. On the same structures the error was 0.26 eV (30%) in HSE06-D3(BJ), 0.28 eV (33%) in rev-vdW-DF2, 0.48 eV (56%) in RPBE. Of 5 differences over 0.3 eV between those cases, r²SCAN+rVV10 had the right sign in 3, and was off by 0.45 eV (55%) on average. One reference was measured in supercritical CO₂, and one is our slope through two measured rates. No barrier of a metal precursor, or on a nitride, was checked. As a rough test of energies, one molecule's ligand exchanges in r²SCAN+rVV10 released this share of a whole cycle's measured heat, which includes the film's condensation: 72% for Al₂O₃. RPBE has no dispersion term, so can put a state that dispersion binds, as it does a large adsorbed molecule, far too high. The methods' agreement is therefore also counted without it."], "members": [{"member": "Cl (monomer)", "note": "Its own record lists a doubt. It counts from a metastable form of the surface, which other members may not. In such a lowest product the bridging N usually keeps both its H atoms, and the graft can gain a further bond to the surface, which the value includes.", "r²SCAN+rVV10": 1.7, "HSE06-D3(BJ)": 1.73, "rev-vdW-DF2": 1.51, "RPBE": 0.99, "ωB97M-V": 1.72}, {"member": "Me (monomer)", "note": "Its own record lists a doubt. It counts from a metastable form of the surface, which other members may not. In such a lowest product the bridging N usually keeps both its H atoms, and the graft can gain a further bond to the surface, which the value includes.", "r²SCAN+rVV10": 1.29, "HSE06-D3(BJ)": 1.35, "rev-vdW-DF2": 1.26, "RPBE": 1.28, "ωB97M-V": 1.42}], "agreement": {"margin": 0.03, "all methods but RPBE": {"on_each_member's_sign": {"agree": 2, "disagree": 0}, "on_each_pair's_order": {"agree": 1, "disagree": 0}}, "all methods": {"on_each_member's_sign": {"agree": 2, "disagree": 0}, "on_each_pair's_order": {"agree": 0, "disagree": 1}}, "HSE06-D3(BJ) against r²SCAN+rVV10": {"on_each_member's_sign": {"agree": 2, "disagree": 0}, "on_each_pair's_order": {"agree": 1, "disagree": 0}, "mean_difference": 0.045, "mean_absolute_difference_as_percent_of_the_mean_size": 3.0, "mean_absolute_difference_in_changes_between_members_as_percent_of_their_mean_size": 7.3}, "rev-vdW-DF2 against r²SCAN+rVV10": {"on_each_member's_sign": {"agree": 2, "disagree": 0}, "on_each_pair's_order": {"agree": 1, "disagree": 0}, "mean_difference": -0.11, "mean_absolute_difference_as_percent_of_the_mean_size": 7.4, "mean_absolute_difference_in_changes_between_members_as_percent_of_their_mean_size": 39.0}, "ωB97M-V against r²SCAN+rVV10": {"on_each_member's_sign": {"agree": 2, "disagree": 0}, "on_each_pair's_order": {"agree": 1, "disagree": 0}, "mean_difference": 0.075, "mean_absolute_difference_as_percent_of_the_mean_size": 5.0, "mean_absolute_difference_in_changes_between_members_as_percent_of_their_mean_size": 26.8}, "RPBE against r²SCAN+rVV10": {"on_each_member's_sign": {"agree": 2, "disagree": 0}, "on_each_pair's_order": {"agree": 0, "disagree": 1}, "mean_difference": -0.36, "mean_absolute_difference_as_percent_of_the_mean_size": 24.1, "mean_absolute_difference_in_changes_between_members_as_percent_of_their_mean_size": 170.7}}}, {"quantity": "the saddle's energy from the gas, in eV", "methods_and_checks": ["Plane-wave PAW DFT on slabs in the DFT code, with no zero-point terms. A learned potential proposed the structures, r²SCAN+rVV10 converged them, and any other method is a single point on those. This sort of step missed our check against measurements. Against 4 measured apparent activation energies, of silanes with silica's OH and of water with Al–CH₃, with zero-point terms added, r²SCAN+rVV10 was off by 0.27 eV on average (31% of their mean size), and too low in 2. On the same structures the error was 0.26 eV (30%) in HSE06-D3(BJ), 0.28 eV (33%) in rev-vdW-DF2, 0.48 eV (56%) in RPBE. Of 5 differences over 0.3 eV between those cases, r²SCAN+rVV10 had the right sign in 3, and was off by 0.45 eV (55%) on average. One reference was measured in supercritical CO₂, and one is our slope through two measured rates. No barrier of a metal precursor, or on a nitride, was checked. As a rough test of energies, one molecule's ligand exchanges in r²SCAN+rVV10 released this share of a whole cycle's measured heat, which includes the film's condensation: 72% for Al₂O₃. RPBE has no dispersion term, so can put a state that dispersion binds, as it does a large adsorbed molecule, far too high. The methods' agreement is therefore also counted without it."], "members": [{"member": "Cl (monomer)", "note": "Its own record lists a doubt. It counts from a metastable form of the surface, which other members may not. In such a lowest product the bridging N usually keeps both its H atoms, and the graft can gain a further bond to the surface, which the value includes. Its saddle is very loose, or another motion's.", "r²SCAN+rVV10": -1.96, "HSE06-D3(BJ)": -2.08, "rev-vdW-DF2": -1.79, "RPBE": -1.02, "ωB97M-V": -2.0}, {"member": "Me (monomer)", "note": "Its own record lists a doubt. It counts from a metastable form of the surface, which other members may not. In such a lowest product the bridging N usually keeps both its H atoms, and the graft can gain a further bond to the surface, which the value includes.", "r²SCAN+rVV10": -0.65, "HSE06-D3(BJ)": -0.61, "rev-vdW-DF2": -0.42, "RPBE": 0.46, "ωB97M-V": -0.51}], "agreement": {"margin": 0.03, "all methods but RPBE": {"on_each_member's_sign": {"agree": 2, "disagree": 0}, "on_each_pair's_order": {"agree": 1, "disagree": 0}}, "all methods": {"on_each_member's_sign": {"agree": 1, "disagree": 1}, "on_each_pair's_order": {"agree": 1, "disagree": 0}}, "HSE06-D3(BJ) against r²SCAN+rVV10": {"on_each_member's_sign": {"agree": 2, "disagree": 0}, "on_each_pair's_order": {"agree": 1, "disagree": 0}, "mean_difference": -0.04, "mean_absolute_difference_as_percent_of_the_mean_size": 6.1, "mean_absolute_difference_in_changes_between_members_as_percent_of_their_mean_size": 12.2}, "rev-vdW-DF2 against r²SCAN+rVV10": {"on_each_member's_sign": {"agree": 2, "disagree": 0}, "on_each_pair's_order": {"agree": 1, "disagree": 0}, "mean_difference": 0.2, "mean_absolute_difference_as_percent_of_the_mean_size": 15.3, "mean_absolute_difference_in_changes_between_members_as_percent_of_their_mean_size": 4.6}, "ωB97M-V against r²SCAN+rVV10": {"on_each_member's_sign": {"agree": 2, "disagree": 0}, "on_each_pair's_order": {"agree": 1, "disagree": 0}, "mean_difference": 0.05, "mean_absolute_difference_as_percent_of_the_mean_size": 6.9, "mean_absolute_difference_in_changes_between_members_as_percent_of_their_mean_size": 13.7}, "RPBE against r²SCAN+rVV10": {"on_each_member's_sign": {"agree": 1, "disagree": 1}, "on_each_pair's_order": {"agree": 1, "disagree": 0}, "mean_difference": 1.02, "mean_absolute_difference_as_percent_of_the_mean_size": 78.5, "mean_absolute_difference_in_changes_between_members_as_percent_of_their_mean_size": 13.0}}}, {"quantity": "the adsorption energy, in eV", "methods_and_checks": ["Plane-wave PAW DFT on slabs in the DFT code, with no zero-point terms. A learned potential proposed the structures, r²SCAN+rVV10 converged them, and any other method is a single point on those. This sort of step missed our check against measurements. Against 4 measured apparent activation energies, of silanes with silica's OH and of water with Al–CH₃, with zero-point terms added, r²SCAN+rVV10 was off by 0.27 eV on average (31% of their mean size), and too low in 2. On the same structures the error was 0.26 eV (30%) in HSE06-D3(BJ), 0.28 eV (33%) in rev-vdW-DF2, 0.48 eV (56%) in RPBE. Of 5 differences over 0.3 eV between those cases, r²SCAN+rVV10 had the right sign in 3, and was off by 0.45 eV (55%) on average. One reference was measured in supercritical CO₂, and one is our slope through two measured rates. No barrier of a metal precursor, or on a nitride, was checked. As a rough test of energies, one molecule's ligand exchanges in r²SCAN+rVV10 released this share of a whole cycle's measured heat, which includes the film's condensation: 72% for Al₂O₃. RPBE has no dispersion term, so can put a state that dispersion binds, as it does a large adsorbed molecule, far too high. The methods' agreement is therefore also counted without it."], "members": [{"member": "Cl (monomer)", "note": "Its own record lists a doubt. It counts from a metastable form of the surface, which other members may not. In such a lowest product the bridging N usually keeps both its H atoms, and the graft can gain a further bond to the surface, which the value includes.", "r²SCAN+rVV10": -3.2, "HSE06-D3(BJ)": -3.35, "rev-vdW-DF2": -2.9, "RPBE": -1.93, "ωB97M-V": -3.28}, {"member": "Me (monomer)", "note": "Its own record lists a doubt. It counts from a metastable form of the surface, which other members may not. In such a lowest product the bridging N usually keeps both its H atoms, and the graft can gain a further bond to the surface, which the value includes.", "r²SCAN+rVV10": -1.94, "HSE06-D3(BJ)": -1.96, "rev-vdW-DF2": -1.69, "RPBE": -0.82, "ωB97M-V": -1.93}], "agreement": {"margin": 0.03, "all methods but RPBE": {"on_each_member's_sign": {"agree": 2, "disagree": 0}, "on_each_pair's_order": {"agree": 1, "disagree": 0}}, "all methods": {"on_each_member's_sign": {"agree": 2, "disagree": 0}, "on_each_pair's_order": {"agree": 1, "disagree": 0}}, "HSE06-D3(BJ) against r²SCAN+rVV10": {"on_each_member's_sign": {"agree": 2, "disagree": 0}, "on_each_pair's_order": {"agree": 1, "disagree": 0}, "mean_difference": -0.085, "mean_absolute_difference_as_percent_of_the_mean_size": 3.3, "mean_absolute_difference_in_changes_between_members_as_percent_of_their_mean_size": 10.3}, "rev-vdW-DF2 against r²SCAN+rVV10": {"on_each_member's_sign": {"agree": 2, "disagree": 0}, "on_each_pair's_order": {"agree": 1, "disagree": 0}, "mean_difference": 0.275, "mean_absolute_difference_as_percent_of_the_mean_size": 10.7, "mean_absolute_difference_in_changes_between_members_as_percent_of_their_mean_size": 4.0}, "ωB97M-V against r²SCAN+rVV10": {"on_each_member's_sign": {"agree": 2, "disagree": 0}, "on_each_pair's_order": {"agree": 1, "disagree": 0}, "mean_difference": -0.035, "mean_absolute_difference_as_percent_of_the_mean_size": 1.8, "mean_absolute_difference_in_changes_between_members_as_percent_of_their_mean_size": 7.1}, "RPBE against r²SCAN+rVV10": {"on_each_member's_sign": {"agree": 2, "disagree": 0}, "on_each_pair's_order": {"agree": 1, "disagree": 0}, "mean_difference": 1.2, "mean_absolute_difference_as_percent_of_the_mean_size": 46.5, "mean_absolute_difference_in_changes_between_members_as_percent_of_their_mean_size": 11.9}}}, {"quantity": "the reaction energy, in eV", "methods_and_checks": ["Plane-wave PAW DFT on slabs in the DFT code, with no zero-point terms. A learned potential proposed the structures, r²SCAN+rVV10 converged them, and any other method is a single point on those. This sort of step missed our check against measurements. Against 4 measured apparent activation energies, of silanes with silica's OH and of water with Al–CH₃, with zero-point terms added, r²SCAN+rVV10 was off by 0.27 eV on average (31% of their mean size), and too low in 2. On the same structures the error was 0.26 eV (30%) in HSE06-D3(BJ), 0.28 eV (33%) in rev-vdW-DF2, 0.48 eV (56%) in RPBE. Of 5 differences over 0.3 eV between those cases, r²SCAN+rVV10 had the right sign in 3, and was off by 0.45 eV (55%) on average. One reference was measured in supercritical CO₂, and one is our slope through two measured rates. No barrier of a metal precursor, or on a nitride, was checked. As a rough test of energies, one molecule's ligand exchanges in r²SCAN+rVV10 released this share of a whole cycle's measured heat, which includes the film's condensation: 72% for Al₂O₃. RPBE has no dispersion term, so can put a state that dispersion binds, as it does a large adsorbed molecule, far too high. The methods' agreement is therefore also counted without it."], "members": [{"member": "Cl (monomer)", "note": "Its own record lists a doubt. It counts from a metastable form of the surface, which other members may not. In such a lowest product the bridging N usually keeps both its H atoms, and the graft can gain a further bond to the surface, which the value includes.", "r²SCAN+rVV10": -1.96, "HSE06-D3(BJ)": -2.05, "rev-vdW-DF2": -1.85, "RPBE": -1.48, "ωB97M-V": -2.03}, {"member": "Me (monomer)", "note": "Its own record lists a doubt. It counts from a metastable form of the surface, which other members may not. In such a lowest product the bridging N usually keeps both its H atoms, and the graft can gain a further bond to the surface, which the value includes.", "r²SCAN+rVV10": -3.16, "HSE06-D3(BJ)": -3.15, "rev-vdW-DF2": -2.98, "RPBE": -2.58, "ωB97M-V": -3.16}], "agreement": {"margin": 0.03, "all methods but RPBE": {"on_each_member's_sign": {"agree": 2, "disagree": 0}, "on_each_pair's_order": {"agree": 1, "disagree": 0}}, "all methods": {"on_each_member's_sign": {"agree": 2, "disagree": 0}, "on_each_pair's_order": {"agree": 1, "disagree": 0}}, "HSE06-D3(BJ) against r²SCAN+rVV10": {"on_each_member's_sign": {"agree": 2, "disagree": 0}, "on_each_pair's_order": {"agree": 1, "disagree": 0}, "mean_difference": -0.04, "mean_absolute_difference_as_percent_of_the_mean_size": 2.0, "mean_absolute_difference_in_changes_between_members_as_percent_of_their_mean_size": 8.3}, "rev-vdW-DF2 against r²SCAN+rVV10": {"on_each_member's_sign": {"agree": 2, "disagree": 0}, "on_each_pair's_order": {"agree": 1, "disagree": 0}, "mean_difference": 0.145, "mean_absolute_difference_as_percent_of_the_mean_size": 5.7, "mean_absolute_difference_in_changes_between_members_as_percent_of_their_mean_size": 5.8}, "ωB97M-V against r²SCAN+rVV10": {"on_each_member's_sign": {"agree": 2, "disagree": 0}, "on_each_pair's_order": {"agree": 1, "disagree": 0}, "mean_difference": -0.035, "mean_absolute_difference_as_percent_of_the_mean_size": 1.4, "mean_absolute_difference_in_changes_between_members_as_percent_of_their_mean_size": 5.8}, "RPBE against r²SCAN+rVV10": {"on_each_member's_sign": {"agree": 2, "disagree": 0}, "on_each_pair's_order": {"agree": 1, "disagree": 0}, "mean_difference": 0.53, "mean_absolute_difference_as_percent_of_the_mean_size": 20.7, "mean_absolute_difference_in_changes_between_members_as_percent_of_their_mean_size": 8.3}}}]}